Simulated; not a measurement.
{"formula": "HfTi2Fe9", "space_group": "R-3m", "property": "magnetic moments under pressure", "method": {"name": "r²SCAN, from cells of slightly less and more volume with the shape and atoms relaxed, at 0 K", "program": "dft", "known_error": "In our tests of r²SCAN on three strongly magnetic metals, the net moment's fall with pressure was within 12% of the measured one in two of them, but three times too small in YFe₂, and in 29 crystals whose d ln m/d ln V was 1 or more, another meta-GGA found no magnetic order in half, and typically differed by a factor of two in the rest."}, "notes": ["The values leave out spin–orbit coupling.", "The remaining notes are on the crystal's structure and ground state.", "r²SCAN puts the magnetic metals Cr, Fe and Co too low in energy beside many of their compounds, so one that has been made can seem unstable, most of all where that element is among its competing phases.", "r²SCAN can give a metal moments that are too large, or that the real one lacks, and can choose the wrong order."], "structure": {"cell": {"a": 4.859, "c": 23.567}, "sites": [["Hf", "3a", 0, 0, 0], ["Ti", "6c", 0, 0, 0.1436], ["Fe", "3b", 0, 0, 0.5], ["Fe", "6c", 0, 0, 0.3331], ["Fe", "18h", 0.1653, 0.8347, 0.2484]], "relaxed_in": "r²SCAN", "starting_structure": "a calculated one from the Alexandria database"}, "values": {"log_moment_slope_with_log_volume": 0.92, "hydrostatic_bulk_modulus_GPa": 159}, "ground_state": {"method": "r²SCAN", "program": "dft", "energy_above_hull_meV_per_atom": 35, "magnetic_order": "ferrimagnetic"}, "notes_on_the_results": {"notes": ["With 2% less and more volume (steps of 0.02 in ln V), and the shape and atoms relaxed, in the same magnetic order, the pressure changes by +3.34 and −3.04 GPa, which is a bulk modulus of 159 GPa. Each 1% of volume changes a by 0.34% and c by 0.32%.", "The integral of the spin density's size, which is 2.35 μB per atom, changes by −1.85% when squeezed and by +1.84% when stretched, so d ln m/d ln V is 0.92. The net moment changes by −0.101 and +0.099 μB per formula unit."]}, "run_times": {"this_property": ["r²SCAN relaxation in a fixed cell, 5 runs (12 atoms, 500 k-points, spin-polarised): from 14 s (2 steps) to 32 s (3 steps) on 16 vCPUs (Intel Xeon), summing to 1.9 min."]}}